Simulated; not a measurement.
{"formula": "K3PaTe4", "space_group": "Cmmm", "property": "relaxed structure and formation energy", "method": {"name": "r²SCAN+rVV10", "program": "dft", "known_error": "On compounds of Pa to Cm in our tests, with or without rVV10, it missed over 50 measured formation enthalpies by 0.07 to 0.08 eV per atom and 147 volumes by 2.2% on average. Its competing phases and elements may have used any of our builds. Put on one zero, their energies agreed within 0.13 meV per atom in nine of ten, but about one magnetic run in fifty ended in another state."}, "notes": ["A learned potential took the relaxation's first steps, and DFT finished it. No distortion of lower symmetry was looked for, except any that an order of spins or orbitals brings, so the crystal may be unstable against one.", "The values with spin–orbit coupling rest on a further run, with no atom moved. All the others leave it out. With Pa to Cm we haven't tested the coupling's effect on the formation energy against measurement, and it can differ much between functionals and between programs.", "The hull is built from a list of measured and predicted phases of these elements, in the same method. Most of those were relaxed by a learned potential and then loosely by DFT, which in a few left the potential's cell as it was.", "In our tests the cohesive energies of Th to Cm missed by up to 1 eV per atom.", "A label such as K1 counts that element's sites, in the structure's order.", "The formation energy is relative to bcc K, tetragonal Pa and trigonal Te.", "Few compounds of Pa have been made, so a missing competing phase is likelier than usual.", "Protactinium has no stable isotope, so this crystal is radioactive.", "Without spin–orbit coupling, a narrow gap in r²SCAN+rVV10 of a compound of Sb, Te, Hg or Tl can be too wide as well as too narrow.", "With spin–orbit coupling a gap in r²SCAN+rVV10 is usually too narrow, so it needn't be nearer the real one than the gap without."], "structure": {"cell": {"a": 9.838, "b": 13.463, "c": 4.628}, "sites": [["K", "2a", 0, 0, 0], ["K", "4f", 0.25, 0.25, 0.5], ["Pa", "2b", 0.5, 0, 0], ["Te", "4h", 0.2915, 0, 0.5], ["Te", "4i", 0, 0.2825, 0]], "relaxed_in": "r²SCAN+rVV10", "before_relaxation": {"source": "a calculated one from the Alexandria database", "space_group": "Cmmm", "cell": {"a": 9.954, "b": 13.721, "c": 4.691}, "sites": [["K", "2a", 0, 0, 0], ["K", "4f", 0.25, 0.25, 0.5], ["Pa", "2b", 0.5, 0, 0], ["Te", "4h", 0.2953, 0, 0.5], ["Te", "4i", 0, 0.2859, 0]]}}, "values": {"formation_energy_eV_per_atom": -1.204, "energy_above_hull_meV_per_atom": 32, "cohesive_energy_eV_per_atom": 3.66, "band_gap_eV": 0.88, "gap_is_direct": false, "least_direct_gap_eV": 1.02, "density_g_per_cm3": 4.65, "volume_Å3_per_atom": 38.31, "magnetic_order": "none", "formation_energy_with_spin_orbit_eV_per_atom": -1.213, "band_gap_with_spin_orbit_eV": 0.61, "least_direct_gap_with_spin_orbit_eV": 0.82, "dimensions_of_bonding": 3, "is_polar": false, "nearest_neighbours_Å": {"Pa–Te": 2.93, "K–Te": 3.39}, "neighbours": {"K1": "6 Te (4 at 3.68 and 2 at 3.80 Å) [KTe₆ octahedron, angles 78 to 102°]", "K2": "6 Te (2 at 3.39 and 4 at 3.41 Å) [KTe₆ octahedron, angles 78 to 102°]", "Pa": "6 Te (2 at 2.93 and 4 at 3.09 Å) [PaTe₆ octahedron, angles 83 to 97°]", "Te1": "2 Pa at 3.09 Å and 4 K (2 at 3.39 and 2 at 3.68 Å)", "Te2": "1 Pa at 2.93 Å and 5 K (4 at 3.41 and 1 at 3.80 Å)"}, "lowest_mixture_of_other_formulas": [{"formula": "K2PaTe3", "space_group": "C2/m", "share_of_atoms": 0.75, "formation_energy_eV_per_atom": -1.274, "structure_is_by_analogy": true}, {"formula": "K2Te2", "space_group": "Pbam", "share_of_atoms": 0.25, "formation_energy_eV_per_atom": -1.014, "structure_is_by_analogy": true}], "energy_above_that_mixture_meV_per_atom": 6}, "notes_on_the_results": {"notes": ["Through its 6 Te, Pa shares edges with 2 Pa. That count leaves out K.", "The crystal lies 32 meV per atom above another structure of this formula, one built by analogy with a form of Na₃PaTe₄, in space group P2/c. That structure has a formation energy of −1.236 eV per atom and 38.6 Å³ per atom, and is listed with 16 atoms in its primitive cell. On its own mesh of k-points, that structure's gap is 1.4 eV in r²SCAN+rVV10.", "The relaxed crystal is itself among the listed phases, one from Alexandria.", "No moments survive from a start with parallel spins.", "The band gap is indirect, from the zone-boundary point k = (0, 1, 0) to the zone-boundary point k = (0, 1, 0.5). The least direct gap lies at the zone-boundary point k = (0, 1, 0). Here k is in the reciprocal axes of the conventional cell."]}, "run_times": {"relaxation_and_ground_state": ["The learned potential PET-MAD, first guess at the structure, which DFT may not use (8 atoms): 11 s on 4 vCPUs (AMD EPYC).", "r²SCAN+rVV10 single point, 3 runs (8 atoms): from 13 s (48 k-points) to 26 s (128 k-points) on 4 vCPUs (Intel Xeon), summing to 53 s.", "r²SCAN+rVV10 relaxation, 2 runs (8 atoms): 4 s (120 k-points, 2 steps) and 7 s (72 k-points, 7 steps) on 16 vCPUs (AMD EPYC).", "r²SCAN+rVV10 single point with band energies (8 atoms, 80 k-points, bands at 88 k-points): 16 s on 16 vCPUs (Intel Xeon).", "r²SCAN+rVV10 single point with band energies (8 atoms, 80 k-points, bands at 23 k-points): 19 s on 4 vCPUs (Intel Xeon).", "r²SCAN+rVV10+SOC single point with band energies, 2 runs (8 atoms, 48 k-points): 7 s (bands at 10 k-points) and 15 s (with a search for the band edges over many further k-points) on 16 vCPUs.", "Together these used 19 vCPU-minutes."]}}